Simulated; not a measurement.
{"formula": "PuFe2Si2", "space_group": "C2/m", "property": "orbital make-up of the electronic states", "method": {"name": "r²SCAN, with Löwdin's projections of the states", "program": "our DFT code", "known_error": "In our tests on 61 crystals, our DFT code and VASP agreed within 0.05 eV on a centre and 1 point on a share nine times in ten, but another choice of orbitals often changes a share by 10 to 60% of itself, and typically moves a centre by 0.1 eV, or by 0.3 for an early metal's d and 0.7 for a metal's p."}, "notes": ["Our DFT code projects the states on free atoms' orbitals, made orthogonal by Löwdin's method, and our own script averages over energy, so counts and shares are approximate.", "A shell's centre is the mean energy of the middle 80% of its filled states, over all its element's atoms, and its marks are the means around their 10% and 90% points. Its count includes its share of the bonds, so a formally empty shell has one too.", "Energies are from the Fermi level, and states are counted down to −12 eV, or −17 for Pu 6d and Si 3p. A shell may have gaps between its marks, so its centre is a mean and needn't be a level. Weight in a distant band can pull a mark far out, and the centre too.", "In reality the 5f states of Pu are much changed by spin–orbit coupling and by correlation, which are left out, so their figures are only a rough guide.", "Densities of states are of both spins, and are converged to about 5%, except beside narrow peaks and in dips. Those at the Fermi level are averaged over about 0.1 eV, so beside a steep edge they take in its tail.", "The rest of the states lies in shells that aren't named, such as most elements' outer s, or in no orbital, as between the atoms. Most metals' empty p shells aren't projected on, so their neighbours' counts and shares take in part of that weight.", "The d shell of Pu is wide enough to take in part of the neighbours' states, so its weight in the filled states and at the Fermi level can be too high.", "The remaining notes are on the crystal's structure and ground state.", "A partly filled 5f shell has several states in r²SCAN, and a calculation can end in one that is up to 0.1 eV per atom above the lowest, with another gap and another ranking of the magnetic orders. In our tests, r²SCAN's volumes for metals with moments on plutonium ran from 6% too small to 10% too large. An order of the 5f electrons can distort a crystal far more here than it really does: in our tests it strained a cubic one by 3.5%.", "The ground state's moments on plutonium are the spins alone, without the orbital moments that spin–orbit coupling brings. The real moments on plutonium, and their order, may be quite different, and in many such metals they vanish.", "DFT can miss strong correlation in the 5f bands of plutonium, so the real states at the Fermi level may be quite different.", "r²SCAN can give a metal moments that are too large, or that the real one lacks, and can choose the wrong order."], "values": {"filled_shells": {"Pu 6d": {"electrons_per_atom": 2.8, "centre_eV": -3.35, "lower_mark_eV": -8.7, "upper_mark_eV": -0.6}, "Pu 5f": {"electrons_per_atom": 5.3, "centre_eV": -1.17, "lower_mark_eV": -2.2, "upper_mark_eV": -0.3}, "Fe 3d": {"electrons_per_atom": 6.8, "centre_eV": -2.51, "lower_mark_eV": -4.3, "upper_mark_eV": -0.6}, "Si 3p": {"electrons_per_atom": 2.9, "centre_eV": -3.26, "lower_mark_eV": -6.0, "upper_mark_eV": -1.0}}, "states_at_the_fermi_level_per_eV_per_atom": 0.82, "mean_states_per_eV_per_atom_in_ranges_from_the_fermi_level": {"−1.5 to 0 eV": 1.27, "−0.3 to 0 eV": 0.84, "0 to 0.3 eV": 0.7, "0 to 1.5 eV": 0.91}, "shares_at_the_fermi_level_percent": {"Pu 5f": 40, "Fe 3d": 38, "Pu 6d": 9, "Si 3p": 7, "the rest": 5}, "states_at_the_fermi_level_per_eV_per_atom_of_its_element": {"Pu 6d": 0.38, "Pu 5f": 1.65, "Fe 3d": 0.77, "Si 3p": 0.14}}, "structure": {"cell": {"a": 5.66, "b": 5.587, "c": 5.659, "beta": 118.21}, "sites": [["Pu", "2a", 0, 0, 0], ["Fe", "4h", 0, 0.232, 0.5], ["Si", "4i", 0.388, 0, 0.7552]], "relaxed_in": "r²SCAN", "starting_structure": "a calculated one from the Materials Project"}, "ground_state": {"method": "r²SCAN", "program": "our DFT code", "energy_above_hull_meV_per_atom": 0, "magnetic_order": "antiferromagnetic"}, "notes_on_the_results": {"notes": ["Within 1.5 eV of the Fermi level the density of states, per eV and atom and averaged over about 0.1 eV, is highest (1.72) at −0.85 eV. It stays above half of that from −2.12 to −0.23 eV, which reaches beyond those 1.5 eV. Within 1.5 eV of the Fermi level it is lowest (0.66) at +0.15 eV.", "The remaining notes are on the crystal's structure and ground state.", "The crystal's relaxation began in space group I4/mmm with 5 atoms in the primitive cell, and didn't keep that symmetry."]}, "run_times": {"this_property": ["Our DFT code, r²SCAN single point with density of states (10 atoms, 7×7×7 k-mesh, 2,028-point k-mesh for the density of states, spin-polarised): 1.8 min on 16 vCPUs (AMD EPYC)."]}}